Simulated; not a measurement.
{"formula": "TiMoAs2", "space_group": "P-3m1", "property": "plasma frequency and Fermi velocity", "method": {"name": "r²SCAN", "program": "The DFT code and BoltzTraP2 26.3.1", "known_error": "In our tests on 28 metals, its plasma frequencies missed the measured ones by 13% in the median and were mostly too high, most of all in the magnets Fe and FeSn, at 1.7 and 2.6 times the measured."}, "notes": ["BoltzTraP2 interpolated the bands from 2613 irreducible k-points. The sums over the Fermi surface are at 300 K, without spin–orbit coupling. The plasma frequency is Drude's, unscreened. All electrons are taken to have one mean free path λ, which isn't calculated. Correlations that make electrons heavier are left out."], "caution": "The crystal's structure or ground state is in some doubt; see the notes after the results.", "values": {"plasma_frequency_eV": 3.05, "rms_fermi_velocity_1e5_m_per_s": 3.6, "resistivity_times_mean_free_path_1e-16_ohm_m2": 20.0, "lowest_plasma_frequency_eV": 2.84, "highest_plasma_frequency_eV": 3.16, "resistivity_times_mean_free_path_along_best_axis_1e-16_ohm_m2": 18.8, "resistivity_times_mean_free_path_along_worst_axis_1e-16_ohm_m2": 22.9}, "structure": {"cell": {"a": 3.356, "c": 6.753}, "sites": [["Ti", "1a", 0, 0, 0], ["Mo", "1b", 0, 0, 0.5], ["As", "2d", "1/3", "2/3", 0.2508]], "relaxed_in": "r²SCAN", "starting_structure": "a calculated one from the Alexandria database"}, "ground_state": {"method": "r²SCAN", "program": "dft", "energy_above_hull_meV_per_atom": 81, "magnetic_order": "none"}, "notes_on_the_results": {"notes": ["The plasma frequency is 3.16 eV in the ab plane and 2.84 along c, with a root mean square of 3.05. On their own k-mesh, these sums have 0.45 states per eV and atom at the Fermi level.", "The resistivity times λ is 18.8 × 10⁻¹⁶ Ω m² in the ab plane and 22.9 along c, with a harmonic mean of 20.0.", "The remaining notes are on the crystal's structure and ground state.", "Another structure of this formula, one from the Materials Project in space group Pmc2_1, lies 56 meV per atom below the crystal."]}, "run_times": {"this_property": ["r²SCAN single point with band energies, 5 runs (4 atoms, 864 k-points): from 6 s (bands at 136 k-points) to 28 s (bands at 320 k-points) on 4 vCPUs, summing to 98 s.", "r²SCAN single point with band energies, 2 runs (4 atoms, 864 k-points): 9 s (bands at 966 k-points) and 20 s (bands at 2,613 k-points) on 16 vCPUs (Intel Xeon).", "BoltzTraP2, band interpolation and Boltzmann transport, 4 runs (4 atoms, 3 bands): from 4 s (136 irreducible k-points) to 65 s (2,613 irreducible k-points) on 4 vCPUs (AMD EPYC), summing to 82 s.", "Together these used 20 vCPU-minutes."]}}